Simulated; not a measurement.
{"formula": "Ru2AlAs", "space_group": "P4/mmm", "property": "Bader charges", "method": {"name": "r²SCAN, with Bader's analysis of the density", "program": "our DFT code", "known_error": "In our tests on over 100 crystals, our DFT code's and VASP's mean charges of an element differed by 0.01 e in the median, and by about 0.3 e at most, in perchlorates, where our DFT code's match a calculation with all the electrons."}, "notes": ["A Bader charge is not an oxidation state: in a salt it's usually smaller, and in an alloy it also counts how the atoms share the space.", "Our own script averages the atoms' charges, and gives any maximum of the density on a bond between two like atoms of a non-metal or metalloid to those atoms.", "Electrons between the atoms, as in an electride, count as an atom's unless the density has a maximum there."], "values": {"mean_charges_e": {"Ru": -0.99, "Al": 2.05, "As": -0.08}, "mean_basin_volumes_Å3": {"Ru": 17.5, "Al": 5.1, "As": 13.7}}, "structure": {"cell": {"a": 4.223, "c": 3.023}, "sites": [["Ru", "2e", 0, 0.5, 0.5], ["Al", "1a", 0, 0, 0], ["As", "1c", 0.5, 0.5, 0]], "relaxed_in": "r²SCAN", "starting_structure": "a calculated one from the Alexandria database"}, "ground_state": {"method": "r²SCAN", "program": "our DFT code", "energy_above_hull_meV_per_atom": 123, "magnetic_order": "none"}, "run_times": {"this_property": ["Our DFT code, r²SCAN single point with Bader charges (4 atoms, 3,630 k-points): 12 s on 4 vCPUs (AMD EPYC)."]}}